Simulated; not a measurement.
{"formula": "Cu2HgSnSe3S", "space_group": "Cm", "property": "point defect", "of": {"defect": "N on S's site"}, "method": {"name": "r²SCAN supercell at one k-point, searched from several starting structures in PBEsol, corrected for its size, and set against HSE06's band edges", "program": "VASP 6.6.1, with our DFT code for the band edges and the permittivity, and pydefect 0.10.1 for the correction", "known_error": "Twenty-four acceptors' levels were 0.26 eV from measured ones on average, and mostly too deep; formation energies were 0.5 eV off for Schottky and Frenkel pairs, nearly all in halides, and a like calculation of neutral oxygen vacancies was 0.8 eV off; those tests had no host whose gap r²SCAN closes."}, "notes": ["Charges from +1 to −1 were calculated, in a supercell of 48 atoms whose images lie 10.8 Å apart. There, at one mean-value k-point, away from Γ, VASP relaxed ten defect structures with PBEsol, and then, with r²SCAN, the best at each charge that the defect held. A relaxation stops, often at its first step in the second functional, once it is predicted to gain under 4 meV more in the first or 8 meV in the second, and that gain is counted. One that runs out of steps may have up to 50 meV left. The size correction (after Kumagai and Oba) uses a static permittivity of 16.1 to 18.6 by axis, from our DFT code's perturbation theory with r²SCAN. That functional gives this crystal next to no gap, so the permittivity is a rough one, from a coarse k-mesh that avoids the points of high symmetry.", "N₂ is taken as no richer than at 1000 K and 1 bar, and all else is at 0 K.", "The remaining notes are on the crystal's structure and ground state.", "r²SCAN puts Cu's and Ag's filled d levels too high, so such a compound's gap is typically 0.6 to 1.1 eV too narrow, and can close."], "caution": "Some of these results are doubtful; see the notes after them.", "structure": {"cell": {"a": 8.185, "b": 8.199, "c": 6.979, "beta": 125.59}, "sites": [["Cu", "4b", 0, 0.2354, 0], ["Hg", "2a", 0.4898, 0, 0.4815], ["Sn", "2a", 0.9987, 0, 0.4839], ["Se", "2a", 0.611, 0, 0.1987], ["Se", "4b", 0.1371, 0.2431, 0.7715], ["S", "2a", 0.0982, 0, 0.2107]], "relaxed_in": "r²SCAN", "starting_structure": "a calculated one from the Open Quantum Materials Database"}, "values": {"host_band_gap_eV": 0.41, "stable_charges": [0, -1], "transition_levels": [{"charges": "0/-1", "above_valence_band_eV": 0.07, "below_conduction_band_eV": 0.34, "kind": "shallow acceptor"}], "formation_energy_with_fermi_level_at_valence_band_top_eV": {"0": 3.2, "-1": 3.27}, "formation_energy_with_fermi_level_in_mid_gap_eV": 3.07, "growth_for_these_energies": {"favours_the_defect": "most", "chemical_potentials_from_elements_at_0_K_eV": {"N": -1.03, "S": -0.7}, "in_equilibrium_with": ["the phases into which the crystal would decompose, in its place", "elemental Hg", "N₂ gas at 1000 K and 1 bar", "solid HgSe from the Materials Project", "solid SnSe from the Materials Project", "solid Cu₃SnS₄ from Alexandria", "solid Cu₂HgSnSe₄ from the Materials Project"]}}, "ground_state": {"method": "r²SCAN", "program": "our DFT code", "energy_above_hull_meV_per_atom": 11, "magnetic_order": "none"}, "notes_on_the_results": {"notes": ["Aligned by the mean electrostatic potential, HSE06's valence-band top lies 0.53 eV below r²SCAN's, and its conduction-band bottom 0.12 eV below r²SCAN's, whose gap is 0.00 eV with the supercell's settings. Since its bands meet or nearly do, r²SCAN's edges needn't be the same states as HSE06's, so whatever rests on them is rough. Spin–orbit coupling is left out, and may narrow that gap by up to a few tenths of an eV. Unless it is said below, a deep level stays put while those edges move, so its depth changes by that edge's shift.", "The level (0/−1) is shallow: no deeper state of its hole was found by a search that began in PBEsol, and a hydrogen-like model with a calculated band mass of 1.6 free-electron masses binds it by roughly 0.071 eV.", "At a charge of −1, it has 2 Cu at 1.94 Å, 1 Sn at 2.06 Å and 1 Hg at 2.24 Å, where S had 2 Cu at 2.27 Å, 1 Sn at 2.47 Å and 1 Hg at 2.61 Å.", "These energies put the crystal 11 meV per atom above its competing phases of other formulas, which is within the functional's error, so it is taken as level with them, which narrows the chemical potentials' range or fixes them.", "With the Fermi level at the valence-band top, the formation energy is 5.51 eV at a charge of +1. By these runs that charge is never stable, and in a larger cell the defect may not keep it.", "With so narrow a gap in r²SCAN the bands are far from parabolic, so the band mass is rough, and so is a shallow level's depth. Only the nearest neighbours are listed, so longer bonds may be left out."]}, "run_times": {"this_property": ["Our DFT code, r²SCAN single point (8 atoms, 60 k-points): 9 s on 4 vCPUs (Intel Xeon 6975P-C).", "Our DFT code, HSE06 single point with band energies, 2 runs (8 atoms, 75 k-points): 86 s (bands at 5 k-points) and 2.2 min (bands at 3 k-points) on 16 vCPUs (AMD EPYC).", "Our DFT code, HSE06 single point (8 atoms, 75 k-points): 80 s on 16 vCPUs (AMD EPYC).", "Our DFT code, r²SCAN single point with band energies (8 atoms, 100 k-points, bands at 4 k-points): 17 s on 4 vCPUs (Intel Xeon 6975P-C).", "Our DFT code, r²SCAN DFPT permittivity and Born charges with their ground state (8 atoms, 45 k-points): 6.6 min on 4 vCPUs (AMD EPYC 9R45).", "Our DFT code, r²SCAN DFPT Γ-point phonons with their ground state (8 atoms, 45 k-points): 35 min on 4 vCPUs (AMD EPYC 9R45).", "pydefect, finite-size charge corrections, 9 runs: 2 to 3 s each on 4 vCPUs, summing to 23 s.", "Its runs, timed or not, include those on the perfect crystal, and any on an element, but not those behind its hull of competing phases."]}}